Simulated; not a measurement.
{"material": "amorphous Si₀.₉Al₀.₁O₁.₉₅ on SiGe₃", "family": "amorphous insulators on silicon, germanium and other cubic channels", "design": {"channel": "SiGe3", "host": "Si", "guest": "Al", "share": 0.1, "nitrogen": 0}, "what": "one periodic stack of amorphous Si₀.₉Al₀.₁O₁.₉₅ and SiGe₃(001), with two interfaces", "formula": "Al4Ge64O102Si64", "method": "A stack is periodic, with two abrupt interfaces on SiGe₃(001), and has no native oxide, interlayer, hydrogen or fixed charge. The insulator has just enough extra anions to take the electrons of the faces' cut bonds. The channel is an unstrained, ordered cell of eight atoms, and not a random alloy. The insulator was melted and quenched between the faces by the learned potential PET-MAD, with every mass set to 25 u, under restraints that keep the channel whole, its back bonds free of anions, the anions apart and the film unpolarised. Then r²SCAN relaxed it for up to about eight steps at one k-point, with the channel's inner planes held, and lined up the two sides by the potentials at their atoms. The insulator's edges are medians over 6 cells of the glass alone, which PET-MAD quenched and r²SCAN relaxed. They are from PBE0 with 1/ε∞ of exact exchange, in one snapshot of PET-MAD's zero-point and 300 K vibrations. The channel's edges are HSE06's at r²SCAN's lattice, with the valence edge raised as spin–orbit coupling raises r²SCAN's. The code is our DFT code, but for the channel's lattice and spin–orbit shift and the glass's ε∞, which are VASP's.", "check_against_measurements": {"summary": "This method failed its check, against internal photoemission from one group on 12 channels and photoemission from seven groups on silicon. Between channels, a change in the insulator's conduction edge over the channel's valence edge was 0.68 eV off (root mean square), where 0.5 was allowed and predicting no change gives 0.70. A change of insulator was 0.69 eV off for electrons, against 0.64, and 0.87 for holes, against 0.92. Without silica, both were about twice as far off as predicting no change. Against internal photoemission, the conduction edges of insulators other than silica lay 0.5 eV too low on silicon, on average, and 0.5 eV too high on germanium. Barriers for holes were 0.7 eV too high on average, and Al₂O₃'s and HfO₂'s on silicon 0.9 to 2.3 eV too high. Nine of the alloy channels weren't compared, SiGe among them. The channel's gap, which the barrier for electrons subtracts, is unchecked, as are the density, the permittivity and the bonds.", "properties": {}}, "caveats": ["The potential feels no long-range field, and it sets where the ions near the interface end up, and so the interface's dipole. Melting eight pairs again in r²SCAN moved their mean barriers by up to 0.7 eV, and the standard errors leave that out.", "A stack has a gap if r²SCAN gives it over 0.3 eV at its one k-point. The others are averaged in, and the mean is unsound if they are the majority.", "By our own rule, a cell is partly crystallised if its cations' strongest Bragg peak is over half a perfect crystal's. Glassy ones have 0.15 to 0.4 of it, and some lie between.", "The hybrid's gaps of these glasses can miss those of real films by about 2 eV either way. Silica's is 9.9 eV against a measured 8.9 (Afanas'ev and Stesmans, 2000)."], "this_stack": {"electron_barrier_ev": 4.4, "hole_barrier_ev": 4.102, "r2scan_gap_at_one_k_point_ev": 0.439}, "mean_of_all_stacks": {"electron_barrier_ev": 4.417, "hole_barrier_ev": 4.084, "percent_with_a_gap": 60.0}, "partly_crystallised": false, "strongest_bragg_peak_of_the_cations": 0.243, "mean_atom_of_the_channel_faces": {"bonds_to_insulator_anions": 1.938, "bonds_to_insulator_cations": 0.0, "bonds_along_the_face": 0.0, "share_with_under_four_bonds": 0.125}, "largest_force_left_ev_angstrom": 0.089, "quench_ps": 13.8, "structure_from_learned_potential": {"lattice_angstrom": [[11.229, 0.0, 0.0], [0.0, 11.229, 0.0], [0.0, 0.0, 31.921]], "sites_fractional": [["Ge", 0.0693, 0.0514, 0.4424], ["Ge", 0.2761, 0.2744, 0.4377], ["Ge", 0.9767, 0.4642, 0.4337], ["Ge", 0.2691, 0.7821, 0.4462], ["Ge", 0.4909, 0.9547, 0.4567], ["Ge", 0.76, 0.2655, 0.4317], ["Ge", 0.4879, 0.4918, 0.4366], ["Ge", 0.7581, 0.7664, 0.4349], ["Ge", 0.386, 0.1122, 0.4009], ["Ge", 0.3684, 0.6339, 0.3974], ["Ge", 0.8831, 0.1093, 0.3993], ["Ge", 0.8751, 0.6228, 0.3941], ["Si", 0.13, 0.3719, 0.3922], ["Si", 0.1272, 0.882, 0.3977], ["Si", 0.6268, 0.3852, 0.391], ["Si", 0.6195, 0.8864, 0.396], ["Si", 0.2526, 0.9999, 0.3538], ["Si", 0.2489, 0.5044, 0.3523], ["Si", 0.7492, 0.001, 0.353], ["Si", 0.7509, 0.504, 0.3501], ["Ge", 0.9982, 0.2452, 0.3524], ["Ge", 0.0056, 0.754, 0.3537], ["Ge", 0.4988, 0.2494, 0.3533], ["Ge", 0.5005, 0.7539, 0.3532], ["Ge", 0.1264, 0.1236, 0.3078], ["Ge", 0.3736, 0.3764, 0.3078], ["Ge", 0.1264, 0.6236, 0.3078], ["Ge", 0.3736, 0.8764, 0.3078], ["Ge", 0.6264, 0.1236, 0.3078], ["Ge", 0.8736, 0.3764, 0.3078], ["Ge", 0.6264, 0.6236, 0.3078], ["Ge", 0.8736, 0.8764, 0.3078], ["Ge", 0.0014, 0.9986, 0.2629], ["Ge", 0.2486, 0.2514, 0.2629], ["Ge", 0.0014, 0.4986, 0.2629], ["Ge", 0.2486, 0.7514, 0.2629], ["Ge", 0.5014, 0.9986, 0.2629], ["Ge", 0.7486, 0.2514, 0.2629], ["Ge", 0.5014, 0.4986, 0.2629], ["Ge", 0.7486, 0.7514, 0.2629], ["Ge", 0.3736, 0.1236, 0.2189], ["Ge", 0.3736, 0.6236, 0.2189], ["Ge", 0.8736, 0.1236, 0.2189], ["Ge", 0.8736, 0.6236, 0.2189], ["Si", 0.1264, 0.3764, 0.2189], ["Si", 0.1264, 0.8764, 0.2189], ["Si", 0.6264, 0.3764, 0.2189], ["Si", 0.6264, 0.8764, 0.2189], ["Si", 0.2486, 0.9986, 0.1759], ["Si", 0.2486, 0.4986, 0.1759], ["Si", 0.7486, 0.9986, 0.1759], ["Si", 0.7486, 0.4986, 0.1759], ["Ge", 0.0014, 0.2514, 0.1759], ["Ge", 0.0014, 0.7514, 0.1759], ["Ge", 0.5014, 0.2514, 0.1759], ["Ge", 0.5014, 0.7514, 0.1759], ["Ge", 0.1264, 0.1236, 0.1319], ["Ge", 0.3736, 0.3764, 0.1319], ["Ge", 0.1264, 0.6236, 0.1319], ["Ge", 0.3736, 0.8764, 0.1319], ["Ge", 0.6264, 0.1236, 0.1319], ["Ge", 0.8736, 0.3764, 0.1319], ["Ge", 0.6264, 0.6236, 0.1319], ["Ge", 0.8736, 0.8764, 0.1319], ["Ge", 0.0064, 0.9949, 0.085], ["Ge", 0.2542, 0.2477, 0.0841], ["Ge", 0.0056, 0.4982, 0.0881], ["Ge", 0.2559, 0.7483, 0.0888], ["Ge", 0.4952, 0.0036, 0.0855], ["Ge", 0.7586, 0.2362, 0.0875], ["Ge", 0.5045, 0.4952, 0.0882], ["Ge", 0.7503, 0.7528, 0.0857], ["Ge", 0.3735, 0.1193, 0.0339], ["Ge", 0.3687, 0.6102, 0.0453], ["Ge", 0.8758, 0.1081, 0.0379], ["Ge", 0.8811, 0.6242, 0.0442], ["Si", 0.1415, 0.3897, 0.044], ["Si", 0.1486, 0.8809, 0.0444], ["Si", 0.627, 0.3602, 0.0494], ["Si", 0.623, 0.8811, 0.0438], ["Si", 0.2726, 0.9599, 0.987], ["Si", 0.2377, 0.5198, 0.9858], ["Si", 0.7348, 0.9872, 0.9933], ["Si", 0.7705, 0.4676, 0.0116], ["Ge", 0.9928, 0.2733, 0.0062], ["Ge", 0.0442, 0.7324, 0.007], ["Ge", 0.4778, 0.2906, 0.0002], ["Ge", 0.4862, 0.7563, 0.0038], ["O", 0.8363, 0.0257, 0.5988], ["O", 0.8751, 0.8473, 0.8941], ["O", 0.259, 0.0129, 0.848], ["O", 0.6942, 0.5105, 0.9716], ["O", 0.1488, 0.6327, 0.9836], ["Si", 0.0977, 0.2829, 0.8388], ["O", 0.0365, 0.4892, 0.692], ["O", 0.5597, 0.069, 0.7317], ["O", 0.1767, 0.8311, 0.7767], ["O", 0.9474, 0.4505, 0.6047], ["O", 0.4168, 0.989, 0.6755], ["Si", 0.2484, 0.619, 0.5343], ["O", 0.5915, 0.4063, 0.7666], ["Si", 0.8031, 0.2191, 0.6787], ["O", 0.9947, 0.9386, 0.7389], ["O", 0.932, 0.2825, 0.6736], ["Si", 0.7131, 0.3256, 0.7687], ["O", 0.4367, 0.881, 0.5989], ["O", 0.291, 0.4884, 0.5198], ["Si", 0.2197, 0.7802, 0.8216], ["O", 0.7768, 0.996, 0.7603], ["O", 0.8067, 0.8472, 0.6525], ["O", 0.8279, 0.0756, 0.6774], ["Si", 0.5414, 0.5411, 0.7724], ["Si", 0.9628, 0.4305, 0.7831], ["O", 0.0429, 0.4095, 0.824], ["O", 0.5489, 0.713, 0.548], ["O", 0.7638, 0.0567, 0.5189], ["O", 0.9424, 0.6341, 0.8615], ["O", 0.5293, 0.7026, 0.9533], ["O", 0.1856, 0.5324, 0.6267], ["O", 0.7808, 0.8694, 0.9691], ["O", 0.8733, 0.8668, 0.5401], ["Si", 0.3712, 0.6457, 0.8388], ["O", 0.8272, 0.7732, 0.7489], ["Al", 0.093, 0.4649, 0.5916], ["O", 0.2406, 0.9906, 0.6222], ["Si", 0.1499, 0.9048, 0.6474], ["O", 0.639, 0.212, 0.5567], ["O", 0.6045, 0.8428, 0.747], ["O", 0.1947, 0.2254, 0.8078], ["Si", 0.9897, 0.6056, 0.517], ["Si", 0.2995, 0.3015, 0.6784], ["O", 0.9953, 0.7323, 0.4935], ["O", 0.4364, 0.111, 0.603], ["O", 0.2238, 0.9768, 0.9408], ["O", 0.8131, 0.0528, 0.8441], ["O", 0.5212, 0.3312, 0.6098], ["Si", 0.5724, 0.6952, 0.4985], ["Al", 0.2708, 0.0933, 0.8037], ["O", 0.0049, 0.8216, 0.9635], ["Si", 0.9396, 0.8655, 0.4953], ["O", 0.458, 0.5874, 0.7343], ["O", 0.339, 0.0503, 0.7579], ["Si", 0.731, 0.7237, 0.6481], ["Si", 0.1068, 0.8501, 0.7327], ["O", 0.4654, 0.5597, 0.8155], ["O", 0.332, 0.929, 0.4539], ["O", 0.3833, 0.8691, 0.9877], ["Si", 0.4067, 0.2512, 0.5969], ["O", 0.501, 0.8006, 0.4746], ["O", 0.6912, 0.2249, 0.8043], ["O", 0.3478, 0.6543, 0.6638], ["O", 0.1622, 0.2862, 0.692], ["O", 0.5451, 0.4918, 0.9122], ["Si", 0.8328, 0.5183, 0.5883], ["O", 0.8727, 0.3758, 0.9969], ["O", 0.1037, 0.5974, 0.5504], ["Si", 0.2525, 0.3485, 0.5294], ["O", 0.6263, 0.1379, 0.8799], ["Si", 0.458, 0.5958, 0.9294], ["Si", 0.6325, 0.9785, 0.7615], ["Si", 0.8987, 0.5592, 0.9009], ["Si", 0.8809, 0.8969, 0.7669], ["Al", 0.1678, 0.9671, 0.8883], ["O", 0.5266, 0.5637, 0.4842], ["O", 0.2301, 0.6322, 0.8247], ["O", 0.6683, 0.233, 0.475], ["Al", 0.9653, 0.7872, 0.8553], ["O", 0.6048, 0.7494, 0.6262], ["O", 0.1291, 0.8212, 0.8606], ["O", 0.8681, 0.3643, 0.4527], ["O", 0.0407, 0.2512, 0.9542], ["O", 0.7229, 0.426, 0.5816], ["O", 0.3985, 0.3703, 0.4507], ["Si", 0.093, 0.3604, 0.926], ["O", 0.1429, 0.3512, 0.5609], ["O", 0.653, 0.9103, 0.5686], ["O", 0.3864, 0.2068, 0.7006], ["O", 0.0017, 0.5621, 0.7672], ["O", 0.3844, 0.6362, 0.889], ["O", 0.7435, 0.2664, 0.7228], ["O", 0.0058, 0.3292, 0.7498], ["Si", 0.0801, 0.5888, 0.7257], ["Si", 0.6941, 0.7294, 0.7405], ["Si", 0.6575, 0.3042, 0.5964], ["O", 0.155, 0.3062, 0.8848], ["O", 0.9774, 0.2055, 0.8444], ["O", 0.368, 0.5454, 0.9648], ["Si", 0.9198, 0.1037, 0.8736], ["O", 0.1982, 0.4174, 0.9536], ["O", 0.5347, 0.0519, 0.4985], ["Si", 0.3851, 0.9932, 0.6256], ["O", 0.6685, 0.0822, 0.9621], ["O", 0.0264, 0.025, 0.8901], ["O", 0.2999, 0.284, 0.6284], ["O", 0.7244, 0.2513, 0.6375], ["Si", 0.8727, 0.9744, 0.6447], ["O", 0.1656, 0.7708, 0.6294], ["O", 0.2502, 0.7148, 0.4967], ["O", 0.6961, 0.6735, 0.6938], ["O", 0.2238, 0.5794, 0.7314], ["O", 0.8432, 0.1578, 0.9137], ["O", 0.3544, 0.4284, 0.6898], ["O", 0.0356, 0.9712, 0.4905], ["O", 0.0561, 0.7257, 0.7136], ["O", 0.9964, 0.4628, 0.9166], ["O", 0.7767, 0.4804, 0.894], ["Si", 0.3452, 0.5643, 0.7041], ["O", 0.7109, 0.7061, 0.4836], ["Si", 0.6464, 0.1398, 0.5126], ["O", 0.8561, 0.8784, 0.4536], ["Si", 0.7812, 0.9654, 0.5577], ["O", 0.8196, 0.4127, 0.7854], ["Si", 0.7022, 0.1685, 0.9218], ["O", 0.2114, 0.2743, 0.4878], ["O", 0.3658, 0.7908, 0.8283], ["O", 0.5991, 0.0109, 0.8101], ["O", 0.189, 0.9071, 0.6967], ["O", 0.3668, 0.2805, 0.5495], ["Si", 0.4206, 0.0753, 0.717], ["Si", 0.6737, 0.445, 0.9267], ["O", 0.6654, 0.3024, 0.936], ["Si", 0.6833, 0.1071, 0.8338], ["O", 0.6556, 0.6281, 0.7734], ["Si", 0.2538, 0.6569, 0.6247], ["O", 0.8653, 0.6527, 0.9395], ["O", 0.3108, 0.6654, 0.577], ["O", 0.0313, 0.51, 0.4825], ["O", 0.799, 0.6255, 0.6202], ["Si", 0.8784, 0.798, 0.9401], ["O", 0.8699, 0.5784, 0.5426], ["O", 0.9318, 0.8658, 0.8116], ["Si", 0.0343, 0.3459, 0.7007], ["Si", 0.5573, 0.8133, 0.5848], ["O", 0.0148, 0.952, 0.6439]]}, "structure_after_r2scan": {"lattice_angstrom": [[11.229, 0.0, 0.0], [0.0, 11.229, 0.0], [0.0, 0.0, 31.921]], "sites_fractional": [["Ge", 0.0677, 0.0556, 0.4452], ["Ge", 0.2712, 0.2792, 0.4381], ["Ge", 0.9729, 0.4619, 0.4345], ["Ge", 0.2631, 0.783, 0.4457], ["Ge", 0.497, 0.9401, 0.4589], ["Ge", 0.7585, 0.2623, 0.4313], ["Ge", 0.4861, 0.4899, 0.4371], ["Ge", 0.7535, 0.7617, 0.436], ["Ge", 0.3661, 0.1227, 0.395], ["Ge", 0.3657, 0.6335, 0.399], ["Ge", 0.8829, 0.1063, 0.4009], ["Ge", 0.873, 0.6217, 0.3941], ["Si", 0.1266, 0.3731, 0.391], ["Si", 0.1188, 0.8849, 0.3993], ["Si", 0.6262, 0.3846, 0.3922], ["Si", 0.618, 0.8844, 0.3951], ["Si", 0.2454, 0.9926, 0.3526], ["Si", 0.2493, 0.5041, 0.3525], ["Si", 0.7502, 0.0023, 0.3533], ["Si", 0.7491, 0.502, 0.3501], ["Ge", 0.9955, 0.2427, 0.3526], ["Ge", 0.0051, 0.7535, 0.3538], ["Ge", 0.5008, 0.2495, 0.3532], ["Ge", 0.4976, 0.7511, 0.3533], ["Ge", 0.1264, 0.1236, 0.3078], ["Ge", 0.3736, 0.3764, 0.3078], ["Ge", 0.1264, 0.6236, 0.3078], ["Ge", 0.3736, 0.8764, 0.3078], ["Ge", 0.6264, 0.1236, 0.3078], ["Ge", 0.8736, 0.3764, 0.3078], ["Ge", 0.6264, 0.6236, 0.3078], ["Ge", 0.8736, 0.8764, 0.3078], ["Ge", 0.0014, 0.9986, 0.2629], ["Ge", 0.2486, 0.2514, 0.2629], ["Ge", 0.0014, 0.4986, 0.2629], ["Ge", 0.2486, 0.7514, 0.2629], ["Ge", 0.5014, 0.9986, 0.2629], ["Ge", 0.7486, 0.2514, 0.2629], ["Ge", 0.5014, 0.4986, 0.2629], ["Ge", 0.7486, 0.7514, 0.2629], ["Ge", 0.3736, 0.1236, 0.2189], ["Ge", 0.3736, 0.6236, 0.2189], ["Ge", 0.8736, 0.1236, 0.2189], ["Ge", 0.8736, 0.6236, 0.2189], ["Si", 0.1264, 0.3764, 0.2189], ["Si", 0.1264, 0.8764, 0.2189], ["Si", 0.6264, 0.3764, 0.2189], ["Si", 0.6264, 0.8764, 0.2189], ["Si", 0.2486, 0.9986, 0.1759], ["Si", 0.2486, 0.4986, 0.1759], ["Si", 0.7486, 0.9986, 0.1759], ["Si", 0.7486, 0.4986, 0.1759], ["Ge", 0.0014, 0.2514, 0.1759], ["Ge", 0.0014, 0.7514, 0.1759], ["Ge", 0.5014, 0.2514, 0.1759], ["Ge", 0.5014, 0.7514, 0.1759], ["Ge", 0.1264, 0.1236, 0.1319], ["Ge", 0.3736, 0.3764, 0.1319], ["Ge", 0.1264, 0.6236, 0.1319], ["Ge", 0.3736, 0.8764, 0.1319], ["Ge", 0.6264, 0.1236, 0.1319], ["Ge", 0.8736, 0.3764, 0.1319], ["Ge", 0.6264, 0.6236, 0.1319], ["Ge", 0.8736, 0.8764, 0.1319], ["Ge", 0.0075, 0.9941, 0.0854], ["Ge", 0.2543, 0.2485, 0.0836], ["Ge", 0.003, 0.5014, 0.0876], ["Ge", 0.2519, 0.7478, 0.0872], ["Ge", 0.4917, 0.0051, 0.0853], ["Ge", 0.7597, 0.2344, 0.0877], ["Ge", 0.5087, 0.4862, 0.0882], ["Ge", 0.7481, 0.7546, 0.086], ["Ge", 0.3722, 0.1188, 0.0326], ["Ge", 0.4004, 0.6327, 0.0472], ["Ge", 0.8798, 0.1084, 0.0376], ["Ge", 0.8725, 0.6237, 0.0436], ["Si", 0.1396, 0.3904, 0.0435], ["Si", 0.1436, 0.8796, 0.0424], ["Si", 0.6272, 0.3513, 0.048], ["Si", 0.6265, 0.8897, 0.0439], ["Si", 0.2671, 0.9608, 0.9864], ["Si", 0.2134, 0.5072, 0.9845], ["Si", 0.7429, 0.9877, 0.9933], ["Si", 0.7668, 0.4646, 0.0114], ["Ge", 0.9907, 0.2749, 0.0059], ["Ge", 0.0323, 0.7329, 0.0075], ["Ge", 0.4639, 0.2985, 0.002], ["Ge", 0.4957, 0.7741, 0.0002], ["O", 0.8259, 0.0191, 0.6001], ["O", 0.8576, 0.8381, 0.8944], ["O", 0.2358, 0.009, 0.8466], ["O", 0.6861, 0.5093, 0.9726], ["O", 0.1339, 0.6248, 0.9875], ["Si", 0.088, 0.2709, 0.8345], ["O", 0.0176, 0.4842, 0.691], ["O", 0.5468, 0.0634, 0.732], ["O", 0.1645, 0.8186, 0.7778], ["O", 0.938, 0.4488, 0.6047], ["O", 0.4089, 0.9813, 0.6746], ["Si", 0.2406, 0.6205, 0.5346], ["O", 0.5743, 0.4006, 0.7685], ["Si", 0.7883, 0.2138, 0.6784], ["O", 0.9825, 0.9301, 0.74], ["O", 0.917, 0.2765, 0.6726], ["Si", 0.6962, 0.3196, 0.7682], ["O", 0.4292, 0.8784, 0.5975], ["O", 0.2821, 0.4896, 0.5195], ["Si", 0.2038, 0.77, 0.8235], ["O", 0.763, 0.9883, 0.7604], ["O", 0.7989, 0.8414, 0.6549], ["O", 0.8145, 0.0705, 0.6782], ["Si", 0.5243, 0.5355, 0.7752], ["Si", 0.9466, 0.4217, 0.7818], ["O", 0.0225, 0.3952, 0.8234], ["O", 0.5471, 0.7038, 0.5499], ["O", 0.7606, 0.0558, 0.5199], ["O", 0.9251, 0.6264, 0.8606], ["O", 0.5177, 0.6981, 0.952], ["O", 0.1756, 0.5284, 0.6273], ["O", 0.7806, 0.8614, 0.9721], ["O", 0.8678, 0.8639, 0.5409], ["Si", 0.3526, 0.6342, 0.8434], ["O", 0.8126, 0.7651, 0.7498], ["Al", 0.0831, 0.464, 0.5918], ["O", 0.2308, 0.9846, 0.6229], ["Si", 0.1399, 0.8995, 0.6485], ["O", 0.6305, 0.2104, 0.5561], ["O", 0.5896, 0.8365, 0.7474], ["O", 0.1922, 0.2243, 0.8041], ["Si", 0.9815, 0.6049, 0.5175], ["Si", 0.2867, 0.2962, 0.6781], ["O", 0.9871, 0.7299, 0.493], ["O", 0.425, 0.1079, 0.6028], ["O", 0.2141, 0.9759, 0.9404], ["O", 0.7983, 0.0445, 0.8445], ["O", 0.5104, 0.3289, 0.6089], ["Si", 0.5713, 0.684, 0.5006], ["Al", 0.2569, 0.0858, 0.8019], ["O", 0.0015, 0.8135, 0.961], ["Si", 0.9333, 0.864, 0.4959], ["O", 0.4379, 0.581, 0.7379], ["O", 0.3271, 0.038, 0.7574], ["Si", 0.7211, 0.72, 0.6496], ["Si", 0.0944, 0.8412, 0.7337], ["O", 0.4518, 0.5546, 0.8195], ["O", 0.3401, 0.9267, 0.4506], ["O", 0.3778, 0.869, 0.9849], ["Si", 0.396, 0.2482, 0.5965], ["O", 0.5008, 0.7909, 0.4773], ["O", 0.6778, 0.2165, 0.8032], ["O", 0.3372, 0.6478, 0.6653], ["O", 0.1481, 0.2846, 0.6903], ["O", 0.5215, 0.4802, 0.919], ["Si", 0.8231, 0.5167, 0.5887], ["O", 0.8695, 0.375, 0.9954], ["O", 0.0959, 0.5991, 0.5507], ["Si", 0.2436, 0.3501, 0.5295], ["O", 0.6172, 0.1385, 0.88], ["Si", 0.4377, 0.5884, 0.9346], ["Si", 0.6186, 0.972, 0.7618], ["Si", 0.8821, 0.5519, 0.9002], ["Si", 0.867, 0.8891, 0.7673], ["Al", 0.1509, 0.9632, 0.8887], ["O", 0.5227, 0.5544, 0.4862], ["O", 0.2135, 0.6216, 0.8269], ["O", 0.6658, 0.2306, 0.4746], ["Al", 0.9488, 0.7798, 0.8556], ["O", 0.597, 0.7516, 0.6274], ["O", 0.1122, 0.8142, 0.8616], ["O", 0.8672, 0.3595, 0.4529], ["O", 0.0433, 0.251, 0.9546], ["O", 0.7137, 0.4238, 0.5817], ["O", 0.3988, 0.365, 0.45], ["Si", 0.0822, 0.3557, 0.9222], ["O", 0.1331, 0.352, 0.5605], ["O", 0.6452, 0.9057, 0.5666], ["O", 0.3685, 0.1966, 0.7001], ["O", 0.9877, 0.5532, 0.767], ["O", 0.3579, 0.6175, 0.8942], ["O", 0.7258, 0.263, 0.7218], ["O", 0.9909, 0.3218, 0.7484], ["Si", 0.0641, 0.581, 0.7251], ["Si", 0.6789, 0.7224, 0.7414], ["Si", 0.6469, 0.302, 0.5959], ["O", 0.1384, 0.2924, 0.8818], ["O", 0.9786, 0.1775, 0.8361], ["O", 0.3528, 0.5537, 0.9768], ["Si", 0.9102, 0.0982, 0.8707], ["O", 0.1925, 0.4272, 0.9438], ["O", 0.5331, 0.0489, 0.4974], ["Si", 0.3755, 0.9883, 0.6249], ["O", 0.6825, 0.0773, 0.9592], ["O", 0.0078, 0.0179, 0.8928], ["O", 0.2893, 0.2815, 0.6279], ["O", 0.7105, 0.2453, 0.6369], ["Si", 0.8626, 0.9691, 0.6461], ["O", 0.1555, 0.7658, 0.6303], ["O", 0.2474, 0.7178, 0.4973], ["O", 0.6822, 0.667, 0.6946], ["O", 0.207, 0.5676, 0.7306], ["O", 0.8392, 0.1767, 0.9071], ["O", 0.3463, 0.4205, 0.6906], ["O", 0.0303, 0.9679, 0.4916], ["O", 0.0423, 0.7186, 0.7138], ["O", 0.9776, 0.4507, 0.914], ["O", 0.7541, 0.4812, 0.8943], ["Si", 0.3314, 0.556, 0.7051], ["O", 0.7082, 0.6944, 0.4838], ["Si", 0.6436, 0.1383, 0.5123], ["O", 0.8452, 0.8773, 0.4555], ["Si", 0.7746, 0.9617, 0.558], ["O", 0.8036, 0.4058, 0.7844], ["Si", 0.7004, 0.1714, 0.92], ["O", 0.2035, 0.2783, 0.4873], ["O", 0.3482, 0.7802, 0.8341], ["O", 0.5854, 0.0039, 0.8107], ["O", 0.1777, 0.8995, 0.698], ["O", 0.3563, 0.2786, 0.5491], ["Si", 0.408, 0.0665, 0.7164], ["Si", 0.6573, 0.4422, 0.9288], ["O", 0.6555, 0.2993, 0.9379], ["Si", 0.6699, 0.1013, 0.8338], ["O", 0.6385, 0.6227, 0.7748], ["Si", 0.2445, 0.6525, 0.6257], ["O", 0.8587, 0.6442, 0.94], ["O", 0.3026, 0.6624, 0.578], ["O", 0.0246, 0.5079, 0.4836], ["O", 0.7883, 0.6226, 0.6209], ["Si", 0.8713, 0.7897, 0.9402], ["O", 0.8617, 0.578, 0.5433], ["O", 0.9168, 0.8594, 0.8122], ["Si", 0.019, 0.3408, 0.6993], ["Si", 0.5509, 0.8101, 0.5849], ["O", 0.005, 0.9478, 0.6452]]}, "definitions": "The barrier for holes is the channel's valence edge less the insulator's, and that for electrons is the insulator's conduction edge less the channel's. By our own rule, the glass's valence edge passes over one filled level for every 20 anions, which in oxides usually puts it 0.2 to 0.7 eV under the highest, and with nitrogen can put it further. Its conduction edge passes over up to as many empty levels that are spread over fewer than ten atoms.", "run_times": ["r²SCAN and HSE06 on the channel's crystal in our DFT code (8 atoms): 227 s on 16 vCPUs (AMD EPYC).", "melt, quench and vibrations of the glass with PET-MAD, 6 runs (118 atoms): 2,426 to 2,746 s each on 4 vCPUs (AMD EPYC).", "r²SCAN relaxation of the glass in our DFT code, 6 runs (118 atoms): 82 to 181 s each on 16 vCPUs (AMD EPYC, Intel Xeon).", "levels of the glass in our DFT code, once with HSE06 and twice with dielectric-dependent PBE0, 6 runs (118 atoms): 219 to 574 s each on 16 vCPUs (AMD EPYC, Intel Xeon).", "melt and quench of the insulator on the channel with PET-MAD, 10 runs (234 atoms): 566 to 1,296 s each on 16 vCPUs (AMD EPYC, Intel Xeon).", "r²SCAN relaxation of the stack in our DFT code, 10 runs (234 atoms): 288 to 669 s each on 16 vCPUs (AMD EPYC, Intel Xeon)."]}